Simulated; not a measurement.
{"formula": "KMnBi", "space_group": "P4/nmm", "property": "phonon spectrum", "method": {"name": "harmonic phonons by finite displacements in r²SCAN+rVV10", "program": "The DFT code for the forces and phonopy 4.13 for the interpolation, with our own scripts for the force constants and sums", "known_error": "In our tests of r²SCAN on magnetic insulators, mostly with a U, the highest optical frequency at Γ, without any longitudinal shift, was typically 1% from the measured one and at worst 35% (17 crystals), and the entropy, which lacks the spins' part, up to 22% too low (4)."}, "notes": ["The force constants are from frozen waves at 6 distinct wavevectors, on a superlattice that is at least 9 Å across.", "The LO–TO splitting is from Born charges and ε∞ found by perturbation theory with PBEsol+U, on the crystal as relaxed in PBEsol+U, with a U of 3.9 eV on Mn, so the longitudinal modes and the highest frequency are less sure than the rest.", "On a superlattice under 10 Å across the displacements may be off by 5% or more, since it has few of the long waves on which they rest.", "The sums over the modes are given whether or not the crystal survives to each temperature, and leave out anharmonicity, thermal expansion and the spins' part.", "An instability between the calculated wavevectors could be missed, as could a weak one to a uniform strain.", "The Debye temperature is that of a Debye spectrum with the same mean frequency, and can lie far from the usual one, which rests on the sound waves.", "The dispersion's lines are in the reciprocal axes of the conventional cell, and run from Γ up to the wave that doubles the primitive cell. A point with * is interpolated, which is least sure for the lowest branches, and can make a real mode imaginary. At ζ = 0 the longitudinal modes have their shift for that direction. On a superlattice under 10 Å across, a low mode with * can be off by half or more, as one was in our test of HfVGe.", "The vibrations are calculated without spin–orbit coupling, which can shift them with such heavy atoms.", "The remaining notes are on the crystal's structure and ground state.", "The ground state's two gaps alone don't show whether spin–orbit coupling has inverted the bands.", "Without spin–orbit coupling, the gap in r²SCAN+rVV10 of a compound of Pb, Bi or Po can be far wider than the real one, as it is in PbTe and Bi₂Te₃.", "With spin–orbit coupling a gap in r²SCAN+rVV10 is usually too narrow, unless the bands are inverted, so it needn't be nearer the real one than the gap without.", "r²SCAN+rVV10 can choose the wrong magnetic order, or give one to a crystal that really has none."], "values": {"has_imaginary_modes": false, "highest_frequency_cm-1": 185, "optical_frequencies_at_gamma_cm-1": [52, 52, 87, 103, 112, 112, 114, 114, 118, 146, 151, 151, 152, 152, 184], "frequencies_at_zone_boundary_cm-1": {"Z": [19, 19, 38, 51, 51, 78, 104, 104, 117, 122, 122, 122, 146, 151, 151, 151, 151, 185], "R": [44, 44, 52, 52, 84, 84, 96, 96, 110, 110, 133, 133, 149, 149, 150, 150, 173, 173], "X": [50, 50, 52, 52, 82, 82, 100, 100, 110, 110, 126, 126, 148, 148, 150, 150, 173, 173], "A": [52, 52, 62, 62, 75, 75, 108, 108, 121, 121, 122, 122, 136, 136, 160, 160, 168, 168], "M": [57, 57, 58, 58, 81, 81, 104, 104, 106, 106, 136, 136, 136, 136, 157, 157, 169, 169]}, "dispersion_cm-1": {"(ζ, 0, 0)": {"ζ = 0": [0, 0, 0, 52, 52, 87, 103, 112, 114, 114, 116, 118, 146, 151, 152, 152, 165, 184], "ζ = 1/8*": [15, 17, 26, 53, 58, 85, 99, 111, 112, 113, 119, 123, 144, 151, 152, 152, 167, 183], "ζ = 1/4*": [29, 33, 47, 54, 68, 81, 95, 107, 111, 113, 125, 126, 144, 150, 151, 151, 169, 179], "ζ = 3/8*": [41, 45, 54, 55, 77, 81, 96, 104, 110, 111, 124, 129, 147, 149, 150, 150, 171, 175], "ζ = 1/2": [50, 50, 52, 52, 82, 82, 100, 100, 110, 110, 126, 126, 148, 148, 150, 150, 173, 173]}, "(ζ, ζ, 0)": {"ζ = 0": [0, 0, 0, 52, 52, 87, 103, 112, 114, 114, 116, 118, 146, 151, 152, 152, 165, 184], "ζ = 1/8*": [21, 24, 35, 57, 58, 84, 96, 109, 111, 116, 119, 125, 139, 151, 152, 157, 165, 181], "ζ = 1/4*": [39, 43, 51, 65, 67, 85, 95, 108, 108, 118, 122, 127, 134, 148, 156, 161, 166, 174], "ζ = 3/8*": [52, 54, 55, 61, 77, 83, 101, 107, 108, 111, 129, 131, 134, 143, 159, 160, 168, 168], "ζ = 1/2": [57, 57, 58, 58, 81, 81, 104, 104, 106, 106, 136, 136, 136, 136, 157, 157, 169, 169]}, "(0, 0, ζ)": {"ζ = 0": [0, 0, 0, 52, 52, 87, 112, 112, 114, 114, 118, 122, 146, 151, 151, 152, 152, 184], "ζ = 1/8*": [7, 7, 13, 52, 52, 86, 109, 109, 117, 117, 117, 122, 146, 151, 151, 152, 152, 184], "ζ = 1/4*": [13, 13, 25, 52, 52, 83, 106, 106, 117, 120, 120, 122, 146, 151, 151, 152, 152, 185], "ζ = 3/8*": [17, 17, 34, 51, 51, 80, 104, 104, 117, 122, 122, 122, 146, 151, 151, 151, 151, 185], "ζ = 1/2": [19, 19, 38, 51, 51, 78, 104, 104, 117, 122, 122, 122, 146, 151, 151, 151, 151, 185]}}, "density_of_states": {"bin_width_cm-1": 10, "percent_of_modes": [0, 0, 1, 3, 7, 9, 3, 3, 6, 5, 10, 7, 10, 5, 6, 11, 7, 5, 1]}, "mean_frequency_cm-1": 109, "mean_frequency_by_element_cm-1": {"K": 113, "Mn": 140, "Bi": 74}, "debye_temperature_of_the_mean_frequency_K": 209, "widest_gap_cm-1": 6, "branch_groups": [{"branches": 6, "range_cm-1": [0, 88], "kinetic_energy_percent": {"Bi": 82, "Mn": 12}}, {"branches": 12, "range_cm-1": [94, 185], "kinetic_energy_percent": {"K": 47, "Mn": 44}}], "zero_point_energy_meV_per_atom": 20.3, "vibrational_free_energy_meV_per_atom": {"50 K": 19, "100 K": 12, "200 K": -16, "298 K": -56, "600 K": -223, "1000 K": -505}, "vibrational_entropy_J_per_K_mol_atoms": {"50 K": 7.5, "100 K": 18.9, "200 K": 34.2, "298 K": 43.8, "600 K": 61.0, "1000 K": 73.7}, "isochoric_heat_capacity_J_per_K_mol_atoms": {"50 K": 12.2, "100 K": 20.0, "200 K": 23.5, "298 K": 24.3, "600 K": 24.8, "1000 K": 24.9}, "isochoric_specific_heat_at_298_K_J_per_g_K": 0.241, "mean_on_site_force_constant_N_per_m": {"K": 30, "Mn": 68, "Bi": 86}, "rms_displacement_along_one_axis_at_298_K_Å": {"K": 0.142, "Mn": 0.122, "Bi": 0.115}, "rms_displacement_along_one_axis_at_0_K_Å": {"K": 0.064, "Mn": 0.051, "Bi": 0.037}, "rms_displacement_by_axis_at_298_K_Å": {"K": {"c": 0.148, "perpendicular to c": 0.139}, "Mn": {"c": 0.121, "perpendicular to c": 0.122}, "Bi": {"c": 0.122, "perpendicular to c": 0.111}}}, "structure": {"origin_choice": 2, "cell": {"a": 4.718, "c": 8.254}, "sites": [["K", "2c", 0.25, 0.25, 0.346], ["Mn", "2a", 0.75, 0.25, 0], ["Bi", "2c", 0.25, 0.25, 0.8011]], "relaxed_in": "r²SCAN+rVV10", "starting_structure": "a calculated one from the Materials Project"}, "ground_state": {"method": "r²SCAN+rVV10", "program": "dft", "energy_above_hull_meV_per_atom": 0, "magnetic_order": "antiferromagnetic"}, "notes_on_the_results": {"notes": ["The optical frequencies at Γ are without the shift of the longitudinal modes, which takes none above the highest.", "The zone's boundary is listed only where a wave doubles the cell. The softest mode there has 72% of its kinetic energy on Bi and 19% on Mn, and moves the atoms mostly perpendicular to c.", "The forces are those of its calculated antiferromagnetic order at 0 K."]}, "run_times": {"this_property": ["r²SCAN+rVV10 single point (6 atoms, 288 k-points, spin-polarised): 66 s on 4 vCPUs (Intel Xeon).", "r²SCAN+rVV10 single point, 19 runs (spin-polarised): from 33 s (6 atoms, 288 k-points) to 2.2 min (12 atoms, 144 k-points) on 16 vCPUs (Intel Xeon), summing to 20 min.", "PBEsol+U single point, 5 runs (6 atoms, spin-polarised): from 8 s (36 k-points, light settings) to 29 s (256 k-points) on 4 vCPUs (Intel Xeon), summing to 77 s.", "PBEsol+U relaxation (6 atoms, 100 k-points, spin-polarised, 5 steps): 28 s on 4 vCPUs (Intel Xeon).", "PBEsol+U search for the lowest filling of the orbitals (6 atoms, 18 k-points, spin-polarised, light settings): 7 s on 4 vCPUs (Intel Xeon).", "PBEsol+U single point with band energies, 6 runs (6 atoms, 192 k-points, spin-polarised): from 22 s (bands at 6 k-points) to 42 s (bands at 73 k-points) on 4 vCPUs (Intel Xeon), summing to 2.6 min.", "PBEsol+U DFPT permittivity and Born charges with their ground state (6 atoms, 192 k-points, 2,560-point non-uniform k-mesh for the field's response in a reduced basis, spin-polarised): 4.3 min on 16 vCPUs (Intel Xeon).", "phonopy, phonon spectrum and thermal properties from given force constants (6 atoms): 1 s on 4 vCPUs (AMD EPYC).", "phonopy, phonon density of states from given force constants (6 atoms): 1 s on 4 vCPUs (AMD EPYC).", "phonopy, phonon dispersion from given force constants (6 atoms): 1 s on 4 vCPUs (AMD EPYC).", "Together these used 6.8 vCPU-hours."]}}